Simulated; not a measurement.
{"material": "Y on 4H-SiC(0001)", "family": "contacts to silicon carbide", "design": {"semiconductor": "4H-SiC", "face": "(0001)", "contact": "Y"}, "name": "Y on 4H-SiC(0001)", "semiconductor": "4H-SiC", "semiconductor_face": "(0001)", "contact": "Y", "contact_structure": "hcp", "contact_space_group": "P6_3/mmc", "spin": "none, so any magnetic order is left out", "terminating_element": null, "segregated_element": null, "method": "Periodic cells of alternating semiconductor and contact, each with two interfaces and its own orientation of the contact, which takes the strain. The learned potential PET-MAD chose each cell's endings and arrangement. Our DFT code then relaxed all but the semiconductor's middle in r²SCAN (PAW, 480 eV). A barrier joins r²SCAN's Fermi level to the bulk's HSE06 band edges through the electrostatic potential in that middle, with spin–orbit coupling in the valence edge. It is the named face's, and the interface energy is the mean of that face's and the opposite one's. The interface energy is against the bulk semiconductor and the strained contact, whose strain energy is the learned potential's, at the chemical potentials given, which are in the middle of any range that is left free, and against the pure element for any added atoms. That with no reservoir has each cell at the potentials that favour it least, of those that the two crystals allow. A relaxation has settled once its forces are under 0.12 eV/Å and the next step promises under 0.03 eV, or once they are under 0.35 eV/Å and two steps have gained under 0.03 eV.", "check_against_measurements": {"summary": "This method failed its comparison with measurements on such contacts. Against 8 published barriers of cleanly laid or reacted contacts on bare 6H-SiC, it was 0.39 eV off (root mean square), and 0.18 eV too high on average. Seven more, on oxygen-covered 3C-SiC, were 0.71 eV too low. Over all 15, the difference between two contacts was 0.51 eV off, which is worse than the 0.41 eV of predicting none, and had the right sign in only 12 of 23 pairs that differ by 0.2 eV or more. Most compounds, and interface energies, are unchecked. The calculated gaps are 0.11 to 0.14 eV under the measured ones in Hara's thesis (Kyoto University). So these values are this method's, and aren't known to be a real contact's.", "properties": {}}, "notes": ["with one cell, the barrier is that of the arrangement found, and another search could give a different one", "on this polar face the barrier is rough, as the potential's slope in the semiconductor's middle is followed in a straight line to the face", "every interface is clean and at 0 K; the search lets the outer 3 to 4 Å of each crystal mix, which for a reactive metal can take up most or all of the contact, as that may be only 11 Å thick", "the search is short and can miss the lowest arrangement, and the barriers have no image lowering or band bending", "the k-mesh is shifted to leave out the zone's centre, so states at a band's very edge aren't sampled; a negative barrier means that the Fermi level lies in the band, and its size is rough", "VASP supplied the band edges' small steps from the k-mesh to the true extrema, and the spin–orbit shift", "the search could add or remove outer atoms, so the element that meets the contact needn't be the one that usually ends this face"], "electron_barrier_eV": 0.88, "hole_barrier_eV": 2.25, "hse06_band_gap_eV": 3.14, "interface_energy_J_per_m2": 0.64, "interface_energy_with_no_reservoir_J_per_m2": 0.73, "values_are": "means over the cells", "cells_without_a_result": 0, "barrier_standard_error_eV": 0.27, "barrier_standard_error_is": "from the 0.27 eV by which such a contact's cells usually scatter", "chemical_potentials_against_the_elements_eV": {"Si": -0.36, "C": -0.36, "Y": 0.0}, "cells": [{"contact_face": "(0001)", "contact_strains_percent": [-3.6, -3.6], "area_angstrom2": 32.8, "formula": "C36Si37Y18", "electron_barrier_eV": 0.88, "hole_barrier_eV": 2.25, "interface_energy_J_per_m2": 0.64, "rough_electron_barrier_at_the_opposite_face_eV": 1.65, "k_mesh": [6, 6, 1], "largest_force_eV_per_angstrom": 0.102, "relaxation_settled": true, "thickest_mixed_layer_angstrom": 0.0, "contact_atoms": 18, "contact_atoms_over_3.6_angstrom_from_the_semiconductors": 11, "structure_from_the_learned_potential": {"lattice_angstrom": [[6.152, 0.0, 0.0], [-3.076, 5.327, 0.0], [0.02, -1.805, 40.06]], "species": ["Y", "Y", "Y", "Y", "Y", "Y", "C", "C", "C", "C", "Si", "Si", "Si", "Si", "C", "C", "C", "C", "Si", "Si", "Si", "Si", "C", "C", "C", "C", "Si", "Si", "Si", "Si", "C", "C", "C", "C", "Si", "Si", "Si", "Si", "C", "C", "C", "C", "Si", "Si", "Si", "Si", "C", "C", "C", "C", "Si", "Si", "Si", "Si", "C", "C", "C", "C", "Si", "Si", "Si", "Si", "C", "C", "C", "C", "Si", "Si", "Si", "Si", "C", "C", "C", "C", "Si", "Si", "Si", "Si", "Si", "Y", "Y", "Y", "Y", "Y", "Y", "Y", "Y", "Y", "Y", "Y", "Y"], "cartesian_positions_angstrom": [[1.008, 1.836, -15.405], [-2.02, 3.538, -15.4], [0.967, 5.309, -15.405], [-0.031, 0.012, -12.653], [3.053, 1.781, -12.5], [-0.019, 3.554, -12.207], [4.603, 2.653, -10.452], [3.072, 0.008, -10.454], [1.544, 2.66, -10.452], [-3.078, 5.326, -10.336], [1.553, 4.449, -9.785], [0.0, 1.755, -9.783], [-1.56, 4.446, -9.785], [3.074, 1.773, -9.739], [1.528, 4.433, -7.878], [-1.531, 4.432, -7.878], [-0.002, 1.783, -7.877], [3.074, 1.774, -7.86], [3.075, 3.556, -7.246], [4.618, 0.883, -7.246], [1.531, 0.882, -7.246], [-0.001, 3.55, -7.243], [0.0, 3.551, -5.347], [1.537, 0.886, -5.351], [3.076, 3.552, -5.351], [4.614, 0.887, -5.35], [1.538, 4.438, -4.727], [3.076, 1.775, -4.729], [-1.538, 4.438, -4.727], [0.0, 1.775, -4.727], [1.538, 4.44, -2.836], [3.076, 1.776, -2.836], [-1.538, 4.44, -2.836], [0.0, 1.776, -2.836], [0.0, 0.0, -2.205], [-1.538, 2.664, -2.205], [3.076, 0.0, -2.205], [1.538, 2.664, -2.205], [0.0, 0.0, -0.312], [-1.538, 2.664, -0.312], [3.076, 0.0, -0.312], [1.538, 2.664, -0.312], [1.538, 4.44, 0.312], [3.076, 1.776, 0.312], [-1.538, 4.44, 0.312], [0.0, 1.776, 0.312], [1.538, 4.44, 2.199], [3.076, 1.776, 2.199], [-1.538, 4.44, 2.199], [0.0, 1.776, 2.199], [0.0, 3.552, 2.83], [1.538, 0.888, 2.83], [3.076, 3.552, 2.83], [4.614, 0.888, 2.83], [0.001, 3.553, 4.734], [1.538, 0.89, 4.734], [3.076, 3.554, 4.722], [4.615, 0.89, 4.734], [1.543, 4.439, 5.344], [3.076, 1.783, 5.343], [-1.542, 4.439, 5.343], [0.001, 1.777, 5.353], [3.077, 1.786, 7.241], [1.548, 4.436, 7.242], [-1.544, 4.435, 7.241], [0.002, 1.777, 7.265], [0.001, 5.329, 7.822], [4.612, 2.666, 7.877], [3.078, 5.325, 7.877], [1.543, 2.667, 7.878], [-0.001, 5.329, 9.682], [4.612, 2.664, 9.81], [3.075, 5.326, 9.811], [1.538, 2.666, 9.813], [1.497, 4.465, 10.392], [3.076, 1.73, 10.392], [-1.498, 4.462, 10.392], [0.0, 1.775, 10.403], [3.09, 0.01, 12.693], [-3.061, 5.32, 12.753], [-1.535, 2.668, 12.751], [1.541, 2.673, 12.752], [0.005, 5.298, 15.568], [0.006, 1.75, 15.99], [3.08, 3.525, 15.984], [-2.014, 5.295, 18.795], [4.084, 1.723, 18.791], [1.017, 3.555, 18.793], [0.005, 1.756, 21.714], [3.081, 3.53, 21.748], [0.007, 5.306, 21.733]]}, "structure_relaxed_in_r2scan": {"lattice_angstrom": [[6.152, 0.0, 0.0], [-3.076, 5.327, 0.0], [0.01, -1.805, 40.021]], "species": ["Y", "Y", "Y", "Y", "Y", "Y", "C", "C", "C", "C", "Si", "Si", "Si", "Si", "C", "C", "C", "C", "Si", "Si", "Si", "Si", "C", "C", "C", "C", "Si", "Si", "Si", "Si", "C", "C", "C", "C", "Si", "Si", "Si", "Si", "C", "C", "C", "C", "Si", "Si", "Si", "Si", "C", "C", "C", "C", "Si", "Si", "Si", "Si", "C", "C", "C", "C", "Si", "Si", "Si", "Si", "C", "C", "C", "C", "Si", "Si", "Si", "Si", "C", "C", "C", "C", "Si", "Si", "Si", "Si", "Si", "Y", "Y", "Y", "Y", "Y", "Y", "Y", "Y", "Y", "Y", "Y", "Y"], "cartesian_positions_angstrom": [[0.984, 1.829, -15.425], [-1.994, 3.555, -15.416], [0.987, 5.272, -15.422], [-0.01, 0.009, -12.656], [3.068, 1.781, -12.501], [-0.006, 3.555, -12.154], [4.599, 2.653, -10.454], [3.071, 0.016, -10.454], [1.549, 2.658, -10.454], [-3.078, 5.328, -10.334], [1.557, 4.454, -9.781], [-0.002, 1.75, -9.781], [-1.563, 4.452, -9.781], [3.073, 1.776, -9.738], [1.528, 4.435, -7.874], [-1.531, 4.434, -7.874], [-0.001, 1.785, -7.874], [3.074, 1.776, -7.864], [3.074, 3.557, -7.248], [4.617, 0.886, -7.249], [1.532, 0.885, -7.248], [-0.002, 3.552, -7.241], [-0.001, 3.552, -5.343], [1.537, 0.888, -5.35], [3.075, 3.552, -5.35], [4.614, 0.888, -5.35], [1.537, 4.44, -4.727], [3.075, 1.776, -4.729], [-1.538, 4.439, -4.726], [-0.001, 1.776, -4.727], [1.538, 4.44, -2.836], [3.076, 1.776, -2.836], [-1.538, 4.44, -2.836], [0.0, 1.776, -2.836], [0.0, 0.0, -2.205], [-1.538, 2.664, -2.205], [3.076, 0.0, -2.205], [1.538, 2.664, -2.205], [0.0, 0.0, -0.312], [-1.538, 2.664, -0.312], [3.076, 0.0, -0.312], [1.538, 2.664, -0.312], [1.538, 4.44, 0.312], [3.076, 1.776, 0.312], [-1.538, 4.44, 0.312], [0.0, 1.776, 0.312], [1.538, 4.44, 2.199], [3.076, 1.776, 2.199], [-1.538, 4.44, 2.199], [0.0, 1.776, 2.199], [0.0, 3.552, 2.83], [1.538, 0.888, 2.83], [3.076, 3.552, 2.83], [4.614, 0.888, 2.83], [0.0, 3.551, 4.73], [1.538, 0.888, 4.73], [3.076, 3.552, 4.721], [4.614, 0.889, 4.73], [1.542, 4.438, 5.346], [3.076, 1.781, 5.346], [-1.542, 4.438, 5.346], [0.0, 1.776, 5.353], [3.076, 1.783, 7.239], [1.544, 4.437, 7.238], [-1.543, 4.437, 7.239], [0.001, 1.776, 7.252], [0.0, 5.328, 7.842], [4.614, 2.664, 7.876], [3.076, 5.328, 7.876], [1.539, 2.665, 7.876], [-0.0, 5.329, 9.703], [4.615, 2.663, 9.793], [3.076, 5.329, 9.793], [1.538, 2.665, 9.794], [1.511, 4.457, 10.415], [3.076, 1.747, 10.415], [-1.512, 4.454, 10.413], [0.001, 1.776, 10.404], [3.106, 0.002, 12.713], [-3.051, 5.318, 12.784], [-1.532, 2.674, 12.786], [1.547, 2.667, 12.789], [0.003, 5.309, 15.517], [0.005, 1.762, 16.109], [3.085, 3.536, 16.105], [-1.988, 5.281, 18.826], [4.054, 1.691, 18.813], [1.0, 3.582, 18.823], [-0.004, 1.749, 21.647], [3.073, 3.52, 21.727], [0.0, 5.301, 21.793]]}}], "notes_on_the_results": {"notes": ["the search could add or remove atoms at the chemical potentials given, as if from a reservoir, and the interface energy includes what that gained; had the two crystals been their only source, with pure elements left over, the same cells would give 0.73 J/m², or less if those elements reacted in turn"]}, "run_times": ["structure search with the learned potential PET-MAD (91 atoms): 536 s on 16 vCPUs (AMD EPYC).", "r²SCAN relaxation in our DFT code (91 atoms): 126 s on 16 vCPUs (AMD EPYC).", "r²SCAN single point in our DFT code (91 atoms): 197 s on 16 vCPUs (AMD EPYC)."]}